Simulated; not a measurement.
{"film": "amorphous Si₄O₅N₂", "guest": "Zr", "method": "Plane-wave PAW DFT in our DFT code, at Γ, in fixed periodic cells with one added atom of the guest. Many starts were proposed by a learned potential, and r²SCAN found every structure here, with a cutoff of 330 eV, coarse grids and a held total spin. Energies are single points at those structures, with a free spin and the program's search for lower electronic states, in r²SCAN, r²SCAN+rVV10 and PBEsol at 570 eV, and in HSE06 and DD-PBE0 at 510 eV. (The cutoffs are smooth, and the program's warnings quote their upper ends, 10% higher.) Another method may prefer another site, spin or path than r²SCAN's. DD-PBE0 is PBE0 with 1/ε∞ of exact exchange, here 0.39. A full shell with a wide gap was tested for a magnetic state only in r²SCAN. There is no spin–orbit coupling, and no thermal or zero-point term. A cell's highest filled and lowest empty Kohn–Sham levels are given where they lie at the guest, shifted for its images, which can put them outside the gap.", "cells": "The film is modelled by 6 periodic cells, with no surface, which were chosen from 32 for a low energy, a wide gap and few dangling bonds. First learned NEP potentials quenched them from the melt at a median rate of about 4 K/ps and a chosen density, with springs against gas molecules, and the learned PET-MAD-S 1.6 annealed those. r²SCAN, in an earlier build of our DFT code, then aged each by keeping whichever of over 100 local disturbances lowered it, and r²SCAN+rVV10 relaxed it to zero stress. This record uses 2 of them.", "check_against_measurements": "We found no measured energy of solution or charge level to check these against. Ten ions' bonds in silica, two silicate glasses and As₂Se₃ were a mean of 3.7% from those in X-ray absorption, and mostly too long, which missed our mark of 3%. The measured ions have compensating charges nearby, which these lack, and six are in a glass of another composition.", "known_errors": "Cells scatter by a median 0.14 eV, and in 10 trials another seed's first search moved the stablest energy by a mean of 0.15 eV (each about 6% of a typical one), and at worst by 0.65 eV. In cells four times as large, 9 energies at charge +1 moved by a mean of 0.02 eV (about 1%), 16 at +2 by 0.10 eV (2%), and 10 at higher charges by 0.25 eV (5%), and at worst by 0.53 eV. About a tenth of charged sites have a potential that is centred away from the guest, and can be further off. VASP's r²SCAN, at the same structures, differed from 21 energies of solution by a mean of 0.04 eV (1.5%). A search twice as hard found a site over 0.1 eV lower for 16 of 81 charges, and ended that much higher for 3. Real films have rarer and deeper sites, and other defects, than a few small cells do, and their density may differ.", "film_alone": {"atoms_in_a_cell": {"N": 20, "O": 50, "Si": 40}, "density_g_per_cm3": 2.5, "r²SCAN_permittivity_at_Γ_as_a_median_of_three_cells": {"static": 4.71, "optical": 2.55}, "gap_at_Γ_eV": {"r²SCAN": 4.7, "r²SCAN+rVV10": 4.6, "PBEsol": 4.09, "HSE06": 5.65, "DD-PBE0": 7.7}}, "definitions": "An energy of solution is that of moving one atom from its own crystal (hcp Zr, relaxed in each semilocal method on a dense mesh), or from the vacuum, to the lowest site found in a cell. Any electrons go to or from the middle of that method's gap. A real contact sets another Fermi level, and each eV higher adds the charge × 1 eV, so a negative energy needn't mean that the metal dissolves. A charge is the whole cell's, and needn't be the guest's oxidation state. Its images are corrected by Kumagai and Oba's scheme. Charges from 0 to +3 were tried. A learned potential relaxed over 100 starts in a cell, in its voids and its bonds, and at each charge r²SCAN relaxed the lowest few and some others. The guest replaces no atom, so a slow reaction with the film could end lower. A charge has values only if r²SCAN leaves no loose electron, hole or spin in the film in at least half of the cells, though the film's own bonds may take up or give a pair of electrons. A level under 0 or over the gap lies in a band. Two of the film's atoms count as bonded up to 0.33 Å over their covalent radii's sum, unless both are Si, Ge, B or P and they share two or more N, O or C neighbours. A bond is listed as broken or made only if their distance also changes by over 0.5 Å, and a metal's contacts with metals, Si or Ge aren't listed.", "stablest_charge_at_mid-gap": {"r²SCAN": "+1", "r²SCAN+rVV10": "+1", "PBEsol": "+1", "HSE06": "+1", "DD-PBE0": "+1"}, "its_mean_energy_of_solution_eV": {"from_its_crystal": {"r²SCAN": -0.54, "r²SCAN+rVV10": -0.73, "PBEsol": -0.21}, "from_the_free_atom": {"r²SCAN": -6.21, "r²SCAN+rVV10": -6.69, "PBEsol": -7.0, "HSE06": -6.12, "DD-PBE0": -6.09}}, "references'_moments_μB": {"the_free_atom": 4.0}, "mean_charge_levels_over_the_valence_edge_eV": {"r²SCAN": {"+3/+2": -0.53, "+2/+1": 1.09, "+1/0": 2.69}, "r²SCAN+rVV10": {"+3/+2": -0.53, "+2/+1": 1.08, "+1/0": 2.71}, "PBEsol": {"+3/+2": -0.99, "+2/+1": 0.99, "+1/0": 2.26}, "HSE06": {"+3/+2": 0.17, "+2/+1": 1.81, "+1/0": 3.27}, "DD-PBE0": {"+3/+2": 1.48, "+2/+1": 2.92, "+1/0": 4.44}}, "methods_agree_on": {"the_stablest_charge": true, "the_sign_from_its_crystal": true, "the_sign_from_the_free_atom": true}, "by_charge": {"0": {"mean_from_its_crystal_eV": {"r²SCAN": -0.2, "r²SCAN+rVV10": -0.33, "PBEsol": 0.0}, "mean_from_the_free_atom_eV": {"r²SCAN": -5.86, "r²SCAN+rVV10": -6.28, "PBEsol": -6.78, "HSE06": -5.67, "DD-PBE0": -5.5}, "r²SCAN_lowest_sites": {"cell 1": {"from_its_crystal_eV": 0.21, "film's_bonds_changed": {"broken": {"Si–N": 4, "Si–O": 4}, "made": {"Si–N": 2, "Si–O": 3}}, "neighbours_Å": "O 2.02, N 2.06, N 2.12, O 2.31, O 2.96", "guest's_Bader_charge_e": 2.31, "cell's_moment_μB": 0, "highest_filled_level": {"over_the_film's_valence_edge_eV": 2.78, "share_on_the_guest": 0.17}, "lowest_empty_level": {"over_the_film's_valence_edge_eV": 4.63, "share_on_the_guest": 0.56}, "atoms_within_3.6_Å_of_the_guest_xyz": "O -0.37 0.12 1.98; N 1.74 0.77 -0.78; N -1.72 0.68 -1.03; O 0.22 -2.30 -0.15; Si 0.75 1.17 2.50; Si 2.17 1.78 0.68; O -2.67 -1.12 0.60; Si -3.04 0.35 -0.02; O 0.21 -1.53 -2.65; Si -1.51 1.95 -2.12; O 2.79 -1.55 -0.70; O -2.78 1.35 1.22; Si 2.96 -0.15 -1.54; O -0.32 2.91 -1.62; O -0.96 -2.32 2.26; Si 0.38 -2.88 -1.74; Si -0.08 -3.23 1.25"}, "cell 2": {"from_its_crystal_eV": -0.6, "film's_bonds_changed": {"broken": {"Si–N": 3, "Si–O": 1}, "made": {"Si–O": 1, "Si–Si": 1}}, "neighbours_Å": "N 2.10, N 2.15, O 2.20, N 2.23, N 2.46, Si 2.53", "cell's_moment_μB": 0, "highest_filled_level": {"over_the_film's_valence_edge_eV": 0.79, "share_on_the_guest": 0.17}, "lowest_empty_level": {"over_the_film's_valence_edge_eV": 3.19, "share_on_the_guest": 0.58}, "atoms_within_3.6_Å_of_the_guest_xyz": "N -0.09 -1.65 -1.29; N -2.10 -0.34 -0.32; O -0.31 -0.66 2.08; N 1.68 1.45 0.18; N -0.21 1.50 -1.94; Si 1.16 -1.54 1.64; Si -1.75 -1.23 -1.74; Si 1.10 2.37 -1.10; O 0.46 -3.05 1.43; Si 1.20 -2.71 -1.73; Si -0.36 0.60 -3.41; Si -3.42 0.01 0.66; Si -1.58 -0.41 3.09; O -0.16 2.93 2.00; O -1.68 -0.29 -3.12"}}}, "+1": {"mean_from_its_crystal_eV": {"r²SCAN": -0.54, "r²SCAN+rVV10": -0.73, "PBEsol": -0.21}, "mean_from_the_free_atom_eV": {"r²SCAN": -6.21, "r²SCAN+rVV10": -6.69, "PBEsol": -7.0, "HSE06": -6.12, "DD-PBE0": -6.09}, "r²SCAN_lowest_sites": {"cell 1": {"from_its_crystal_eV": -0.2, "charge_correction_in_that_eV": 0.41, "film's_bonds_changed": {"broken": {"Si–N": 4, "Si–O": 4}, "made": {"Si–N": 2, "Si–O": 3}}, "neighbours_Å": "O 1.94, N 2.06, N 2.08, O 2.19, O 2.65, O 2.96", "guest's_Bader_charge_e": 2.53, "cell's_moment_μB": 1.0, "guest's_Hirshfeld_moment_μB": 0.03, "highest_filled_level": {"over_the_film's_valence_edge_eV": 1.55, "share_on_the_guest": 0.02}, "lowest_empty_level": {"over_the_film's_valence_edge_eV": 3.23, "share_on_the_guest": 0.47}, "atoms_within_3.6_Å_of_the_guest_xyz": "O -0.02 0.47 1.89; N 1.73 1.00 -0.48; N -1.73 0.86 -0.78; O 0.18 -2.18 0.10; O 0.23 -1.32 -2.29; O -2.67 -0.93 0.86; O 2.69 -1.35 -0.43; Si -3.04 0.56 0.28; Si 0.37 -2.77 -1.48; Si 2.23 2.05 0.91; Si 2.96 0.05 -1.25; Si -1.53 2.18 -1.83; Si 0.93 1.45 2.80; O -0.96 -2.03 2.51; O -0.32 3.10 -1.29; Si -0.11 -3.03 1.56; O -2.73 1.53 1.53"}, "cell 2": {"from_its_crystal_eV": -0.88, "charge_correction_in_that_eV": 0.37, "film's_bonds_changed": {"broken": {"Si–N": 1, "Si–O": 1}}, "neighbours_Å": "O 1.90, N 2.10, O 2.32, O 2.48, Si 2.73, N 2.93", "guest's_Bader_charge_e": 2.29, "cell's_moment_μB": 1.0, "lowest_empty_level": {"over_the_film's_valence_edge_eV": 2.39, "share_on_the_guest": 0.64}, "atoms_within_3.6_Å_of_the_guest_xyz": "O -0.61 -1.11 1.41; N -1.89 0.79 -0.45; O 1.66 -1.52 -0.56; O 1.97 -0.29 1.48; Si 0.67 2.40 1.10; N -0.06 -1.39 -2.58; Si -3.18 -0.36 -0.36; O -0.55 2.32 -2.19; Si 2.86 -1.41 0.62; Si 1.59 -1.87 -2.19; Si -2.04 2.13 -1.52; Si -0.39 -2.41 2.37; O 1.22 1.94 2.57; O -1.06 -3.19 -0.93; Si -1.57 -2.32 -2.18; O 1.87 3.01 0.19"}}}, "+2": {"mean_from_its_crystal_eV": {"r²SCAN": 0.72, "r²SCAN+rVV10": 0.49, "PBEsol": 0.84}, "mean_from_the_free_atom_eV": {"r²SCAN": -4.95, "r²SCAN+rVV10": -5.47, "PBEsol": -5.95, "HSE06": -5.1, "DD-PBE0": -5.16}, "r²SCAN_lowest_sites": {"cell 1": {"from_its_crystal_eV": 0.69, "charge_correction_in_that_eV": 1.48, "film's_bonds_changed": {"broken": {"Si–N": 4, "Si–O": 4}, "made": {"Si–N": 2, "Si–O": 3}}, "neighbours_Å": "O 1.95, N 2.07, N 2.14, O 2.17, O 2.56, O 2.96", "guest's_Bader_charge_e": 2.57, "cell's_moment_μB": 0, "lowest_empty_level": {"over_the_film's_valence_edge_eV": 1.87, "share_on_the_guest": 0.28}, "atoms_within_3.6_Å_of_the_guest_xyz": "O 0.11 0.59 1.85; N -1.76 0.86 -0.69; N 1.82 1.05 -0.39; O 0.11 -2.16 0.17; O 0.20 -1.30 -2.19; O 2.62 -1.34 -0.36; O -2.81 -0.88 0.95; Si 2.15 2.05 0.95; Si 0.32 -2.77 -1.40; Si -3.09 0.62 0.37; Si 2.97 0.02 -1.20; Si -1.55 2.19 -1.75; O -0.31 3.05 -1.15; O -1.03 -1.96 2.54; Si 0.95 1.48 2.94; Si -0.19 -3.01 1.64; O -2.74 1.60 1.60"}, "cell 2": {"from_its_crystal_eV": 0.74, "charge_correction_in_that_eV": 1.37, "film's_bonds_changed": {"broken": {"Si–N": 1, "Si–O": 1}}, "neighbours_Å": "O 1.92, N 2.09, O 2.33, O 2.49, Si 2.72, N 2.91", "guest's_Bader_charge_e": 2.29, "cell's_moment_μB": 0, "highest_filled_level": {"over_the_film's_valence_edge_eV": -1.21, "share_on_the_guest": 0.25}, "lowest_empty_level": {"over_the_film's_valence_edge_eV": 1.6, "share_on_the_guest": 0.64}, "atoms_within_3.6_Å_of_the_guest_xyz": "O -0.63 -1.18 1.37; N -1.92 0.73 -0.40; O 1.64 -1.57 -0.51; O 1.94 -0.32 1.52; Si 0.65 2.37 1.15; N -0.08 -1.44 -2.52; O -0.58 2.25 -2.13; Si -3.19 -0.43 -0.29; Si 2.85 -1.44 0.67; Si 1.58 -1.91 -2.14; Si -2.08 2.06 -1.48; Si -0.39 -2.38 2.44; O 1.19 1.90 2.62; O 1.83 3.01 0.24; Si -1.58 -2.37 -2.19"}}}, "+3": {"mean_from_its_crystal_eV": {"r²SCAN": 3.6, "r²SCAN+rVV10": 3.32, "PBEsol": 3.87}, "mean_from_the_free_atom_eV": {"r²SCAN": -2.07, "r²SCAN+rVV10": -2.64, "PBEsol": -2.92, "HSE06": -2.45, "DD-PBE0": -2.79}, "r²SCAN_lowest_sites": {"cell 1": {"from_its_crystal_eV": 3.23, "charge_correction_in_that_eV": 3.01, "film's_bonds_changed": {"broken": {"Si–N": 1}, "made": {"Si–O": 1}}, "neighbours_Å": "N 2.03, O 2.29, N 2.42, O 2.62, N 2.92", "guest's_Bader_charge_e": 2.1, "cell's_moment_μB": 1.0, "guest's_Hirshfeld_moment_μB": 0.87, "highest_filled_level": {"over_the_film's_valence_edge_eV": -0.61, "share_on_the_guest": 0.78}, "lowest_empty_level": {"over_the_film's_valence_edge_eV": 0.88, "share_on_the_guest": 0.65}, "atoms_within_3.6_Å_of_the_guest_xyz": "N -0.43 -1.73 0.98; O -2.02 1.08 -0.10; N -0.54 0.96 -2.15; O 0.28 0.03 2.61; N 0.52 -1.78 -2.25; Si -0.33 -1.51 2.72; Si -2.26 1.21 -1.80; Si -0.16 -0.50 -3.18; Si -1.52 -2.94 0.42; O 2.81 1.80 1.15"}, "cell 2": {"from_its_crystal_eV": 3.96, "charge_correction_in_that_eV": 3.08, "film's_bonds_changed": {"broken": {"Si–N": 2, "Si–O": 1}, "made": {"Si–O": 2}}, "neighbours_Å": "N 2.06, N 2.08, O 2.31, O 2.72, O 2.91", "guest's_Bader_charge_e": 2.02, "cell's_moment_μB": 1.0, "guest's_Hirshfeld_moment_μB": 0.85, "highest_filled_level": {"over_the_film's_valence_edge_eV": -0.94, "share_on_the_guest": 0.77}, "lowest_empty_level": {"over_the_film's_valence_edge_eV": 0.8, "share_on_the_guest": 0.71}, "atoms_within_3.6_Å_of_the_guest_xyz": "N 1.94 0.36 0.58; N -1.13 1.70 0.40; O -0.45 -0.89 -2.09; O 1.84 -1.19 -1.62; Si -1.78 1.91 -1.17; O -2.45 0.46 -1.50; Si 2.88 -0.62 -0.48; O 0.87 1.46 2.74; O -0.67 2.16 -2.33; Si 0.91 -1.16 -2.98; Si 2.31 1.41 1.95; Si -2.02 -0.69 -2.58; O 2.08 1.59 -2.29; Si -2.21 2.07 1.72"}}}}, "doubts": ["Some of these results are doubtful; see the notes after them."], "notes_on_the_results": {"doubts": ["At charge 0, the cells' sites rank quite differently in DD-PBE0 than in r²SCAN, so the mean there is probably too high, and its levels unsure.", "At charge +1 in cell 2, in r²SCAN, r²SCAN+rVV10, PBEsol, HSE06 and DD-PBE0, much of the spin lies in the film, away from the guest."]}, "run_times": ["the guest's starting places, by geometry alone, 2 runs: 11 to 12 s each on 4 vCPUs (AMD EPYC 9755).", "relaxations with a learned potential, and not DFT, 16 runs (111 atoms): 4 to 24 s each on one shared H100.", "relaxations at each charge, in r²SCAN at the searches' cutoff, in our DFT code, 2 runs (111 atoms): 155 to 165 s each on one H100.", "single points in r²SCAN, then r²SCAN+rVV10, then PBEsol, with the search for lower states, in our DFT code, 10 runs (110 to 111 atoms): 59 to 357 s each on 8 vCPUs (AMD EPYC, AMD EPYC 9755).", "single points in HSE06, then DD-PBE0, with the search for lower states, in our DFT code, 2 runs (110 atoms): 13 s each on one H200.", "relaxations at each charge, in r²SCAN at the searches' cutoff, in our DFT code (111 atoms): 811 s on 4 vCPUs (AMD EPYC 9755).", "single points in HSE06, then DD-PBE0, with the search for lower states, in our DFT code, 8 runs (111 atoms): 23 to 44 s each on one H100.", "relaxations of the film with the guest taken out, in r²SCAN at the searches' cutoff, in our DFT code, 2 runs (110 atoms): 335 to 661 s each on 4 vCPUs (AMD EPYC 9755).", "single points in r²SCAN, with the search for lower states, in our DFT code, 2 runs (110 atoms): 141 to 216 s each on 8 vCPUs (AMD EPYC 9755).", "the free atom in r²SCAN, in our DFT code (1 atoms): 1,480 s on 8 vCPUs (AMD EPYC 9755).", "the free atom in r²SCAN+rVV10, in our DFT code (1 atoms): 1,393 s on 8 vCPUs (AMD EPYC 9755).", "the free atom in PBEsol, in our DFT code (1 atoms): 1,204 s on 8 vCPUs (AMD EPYC 9755).", "the free atom in HSE06, in our DFT code (1 atoms): 2,988 s on 8 vCPUs (AMD EPYC 9755).", "the free atom in DD-PBE0, in our DFT code (1 atoms): 1,802 s on 8 vCPUs (AMD EPYC 9755).", "the guest's own crystal, relaxed in r²SCAN, in our DFT code (2 atoms): 22 s on 8 vCPUs (AMD EPYC 9755).", "the guest's own crystal, relaxed in r²SCAN+rVV10, in our DFT code (2 atoms): 23 s on 8 vCPUs (AMD EPYC 9755).", "the guest's own crystal, relaxed in PBEsol, in our DFT code (2 atoms): 19 s on 8 vCPUs (AMD EPYC 9755)."]}